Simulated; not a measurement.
{"formula": "Mg30SnVO32", "space_group": "P4/mmm", "property": "refractive index and optical absorption", "method": {"name": "r²SCAN+U by independent particles, moved to HSE06's gap, without excitons, local fields, phonons or spin–orbit coupling", "program": "dft", "known_error": "We have no test on magnets, and in our tests on 54 other crystals with direct gaps over 1.2 eV, it missed the refractive index measured below the gap by 3% on average."}, "notes": ["In a magnet one shift for all transitions is crude, and those within an ion's own shell, which colour many such crystals, are missing.", "The onsets share the error of HSE06's gap. In our tests on seven magnetic oxides of Ti or V, HSE06's gap was 0.9 to 2.2 eV wider than the measured one.", "The remaining notes are on the crystal's structure and ground state.", "In our tests on oxides, the gap in r²SCAN with a U missed measured ones by 0.5 eV on average, and was about as often too wide as too narrow.", "r²SCAN+U can choose the wrong magnetic order, or give one to a crystal that really has none."], "caution": "The crystal's structure or ground state is in some doubt; see the notes after the results.", "values": {"refractive_index_at_long_wavelengths": 1.79, "electronic_permittivity": 3.22, "refractive_index_at_589_nm": 1.84, "birefringence_at_long_wavelengths": 0.0, "birefringence_at_589_nm": 0.0, "abbe_number": 22, "onset_of_direct_absorption_at_1_per_μm_eV": 3.36, "onset_above_band_gap_eV": 0.39, "onset_of_direct_absorption_at_10_per_μm_eV": 3.61, "direct_absorption_at_589_nm_per_μm": 0, "efficiency_of_an_ideal_solar_cell_0.5_μm_thick_by_direct_absorption_percent": 1.7}, "structure": {"cell": {"a": 8.505, "c": 8.501}, "sites": [["Mg", "1a", 0, 0, 0], ["Mg", "1c", 0.5, 0.5, 0], ["Mg", "2e", 0, 0.5, 0.5], ["Mg", "2f", 0, 0.5, 0], ["Mg", "4j", 0.2505, 0.2505, 0], ["Mg", "4k", 0.2539, 0.2539, 0.5], ["Mg", "8s", 0.2544, 0, 0.2456], ["Mg", "8t", 0.25, 0.5, 0.2491], ["Sn", "1b", 0, 0, 0.5], ["V", "1d", 0.5, 0.5, 0.5], ["O", "2g", 0, 0, 0.2293], ["O", "2h", 0.5, 0.5, 0.2453], ["O", "4i", 0, 0.5, 0.246], ["O", "4l", 0.2533, 0, 0], ["O", "4m", 0.2703, 0, 0.5], ["O", "4n", 0.2507, 0.5, 0], ["O", "4o", 0.2484, 0.5, 0.5], ["O", "8r", 0.2499, 0.2499, 0.2504]], "relaxed_in": "r²SCAN+U (U = 1 eV on V)", "starting_structure": "a calculated one from the Materials Project"}, "ground_state": {"method": "r²SCAN+U", "program": "dft", "energy_above_hull_meV_per_atom": 76, "magnetic_order": "ferromagnetic", "kind_of_order_is_decided_in_this_method": false}, "notes_on_the_results": {"notes": ["Every transition is moved up by 0.55 eV, which makes the least direct gap 3.29 eV, as in HSE06. The band gap in HSE06 is 2.96 eV, and without phonons nothing is absorbed between the two. The calculated cell is nearly 32 copies of a smaller one, whose bands it folds together, so the least direct gap here may be an indirect gap of that smaller cell.", "The transition across r²SCAN+U's least direct gap, at Γ in this cell's folded zone, is forbidden or nearly so: its Kane energy 2|p|²/m is under 0.01 eV. The first transition at that point whose mean Kane energy is 1 eV or more lies 1.18 eV higher.", "The polarisations' onsets lie close together: their spread, from where one reaches 1 per μm to where all do, is 0.01 eV.", "Up to 10 eV, the mean ε₂, smoothed by 0.1 eV, has peaks of 1.4 at 4.0 eV and 2.9 at 8.4 eV.", "Sunlight (AM1.5G) offers 2.1 mA/cm² above the band gap of 2.96 eV, of which a film 500 nm thick on a mirror, with no reflection at its front, absorbs 0.7 by direct transitions. With only the radiative loss of a perfect absorber with that gap, a film's efficiency would be 1.7%.", "The remaining notes are on the crystal's structure and ground state.", "The magnetic order is undecided, since the lowest states are too close to rank with confidence. The spins lie 8.5 Å or more apart and hardly couple, so they would be paramagnetic at all but the lowest temperatures.", "The gap depends on the order: in r²SCAN+U and on the same k-points, another state, with opposed spins and no net moment, has a gap that is 0.07 eV wider."]}, "run_times": {"this_property": ["HSE06 single point with band energies (64 atoms, 8 k-points, bands at 2 k-points, spin-polarised): 73 s on 32 vCPUs (Intel Xeon).", "r²SCAN+U single point with independent-particle optics (64 atoms, 54 k-points, 417 bands, k·p interpolation between the k-points, spin-polarised): 2.6 min on 16 vCPUs (Intel Xeon).", "r²SCAN+U single point with independent-particle optics (64 atoms, 54 k-points, 1 k-point for the optics, 94 empty bands, spin-polarised): 2.0 min on 16 vCPUs (Intel Xeon).", "Together these used 1.9 vCPU-hours."]}}